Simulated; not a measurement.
{"formula": "CaWO4", "space_group": "I4_1/a", "property": "the elastic constants, and the bulk, shear and Young's moduli, in a hybrid", "method": {"name": "small strains in a hybrid, starting from the crystal as relaxed in PBE0", "program": "dft", "run_in": "PBE0", "as_run": ["The DFT code strained the relaxed crystal in PBE0. Its stresses are corrected for a coarse k-mesh by runs of r²SCAN."], "in_general": "The crystal is strained slightly along each independent direction, in the hybrid that relaxed it and its own magnetic order. Each cell's atoms are relaxed on a coarse k-mesh, and r²SCAN's change of stress on a fine one corrects for that, except in a magnetic or correlated insulator, or where a strain nearly closes r²SCAN's gap. The moduli are Hill's means at 0 K. The DFT code relaxes the crystal and each strained cell's atoms, and gives the stresses. Our own scripts combine them and fit the constants."}, "notes": ["The DFT code strained the relaxed crystal in PBE0. Its stresses are corrected for a coarse k-mesh by runs of r²SCAN."], "structure": {"origin_choice": 2, "cell": {"a": 5.259, "c": 11.399}, "sites": [["Ca", "4a", 0, 0.25, 0.125], ["W", "4b", 0, 0.25, 0.625], ["O", "16f", 0.1505, 0.0094, 0.7102]], "relaxed_in": "PBE0", "starting_structure": "a measured one from the Crystallography Open Database"}, "values": {"bulk_modulus_in_GPa": 78, "shear_modulus_in_GPa": 36, "Young's_modulus_in_GPa": 94}, "notes_on_the_results": {"notes": ["Elastic constants in GPa (atoms relaxed under strains of about 1%, x along a and y in the plane of a and b): C₁₁ = 142, C₁₂ = 57.6, C₁₃ = 44.9, C₃₃ = 124, C₄₄ = 31.0, C₆₆ = 39.0, C₁₆ = −15.3.", "A polycrystal, by Hill's mean: bulk modulus 77.6 GPa, shear modulus 36.0 GPa, Young's modulus 93.6 GPa, Poisson's ratio 0.30.", "Held at the hybrid's lattice and not its own, and with its atoms relaxed, r²SCAN gives a bulk modulus of 80.1 GPa and a shear modulus of 37.5 GPa."]}, "run_times": {"this_calculation": ["r²SCAN relaxation in a fixed cell for the elastic constants, 5 runs (12 atoms, 128 k-points): from 8 s (5 steps) to 31 s (6 steps) on 16 vCPUs, summing to 82 s.", "PBE0 relaxation in a fixed cell for the elastic constants, 4 runs (12 atoms, 3×3×3 k-mesh): from 21 s (2 steps) to 73 s (4 steps) on 16 vCPUs, summing to 3.4 min.", "r²SCAN single point for the elastic constants, 8 runs (12 atoms): from 2 s (3×3×3 k-mesh) to 10 s (128 k-points) on 4 vCPUs, summing to 46 s.", "Together these used 80 vCPU-minutes."]}}